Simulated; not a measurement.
{"series": "Gases through monolayer h-BN with a four-atom hole (one N and its three neighbours) whose 6 rim atoms are replaced by O", "what_changes": "the gas", "about": "These values are gathered from the members' own records, and the series may have further members that aren't given here. A pair of members is compared in the methods that have both. The methods disagree on it if two put it in opposite orders, each by more than any stated margin, and it's otherwise too close to tell if one is within that margin. Signs are counted likewise. A percentage is null where the mean size is within the margin. Agreement between methods doesn't show that they're right.", "quantities": [{"quantity": "the highest saddle on the lowest way through that was found, over the free gas and the empty sheet (negative where it's no barrier to a molecule that comes from the gas), in eV", "methods_and_checks": ["Plane-wave PAW DFT in VASP 6.6.1, on a neutral, free-standing sheet. r²SCAN+rVV10 (in TaS₂ and NbS₂, rev-vdW-DF2) relaxed the minima and paths, which the learned potential PET-MAD-S 1.6 proposed, and the other functionals are single points at its structures. Energies are static, with no zero-point terms. This kind missed four of its five marks against measurements, in r²SCAN+rVV10, one of them only for want of two rates. The barriers out of bilayer silica's cage for Ar, Kr and Xe are 1% under, 11% over and 22% over those that we infer from release temperatures on Ru (Zhong et al., Adv. Funct. Mater. 29, 1806583), so their rise from Ar to Xe is 57% too steep. Ten wells on graphene are 19% deeper in all than values scaled from graphite's, and neon's twice as deep. Three wells' heights are within 4%. Of twelve measured limits on rates through perfect sheets, ten are met, and for two we have no rate. We found no measured barrier for a known vacancy, boundary or hole, so those are unchecked. The search can miss a lower path or minimum. Eight random cases were searched again, harder and from another seed: seven gave the same within 2 meV, and one a top 16% higher. In cells 1.8 times as large, three cases on graphene and h-BN had tops and wells within 7%. The other functionals are at the main one's lattice constant, so part of their spread is strain. In graphene and h-BN, RPBE gains about 0.8 eV for each Å by which the sheet's bonds lengthen in all, which can be most of a low barrier, and rev-vdW-DF2 a third of that. On the chalcogenides that turns the relaxations' noise into up to 0.01 eV, or all of helium's well. "], "members": [{"member": "H₂", "note": "At the top the sheet's bonds are 0.07 Å shorter in all than when it is empty. By a fit across our cases, that alone raises RPBE+D3(0)'s value by about 0.1 eV, as the sheet isn't at its own lattice constant, so the spread here isn't that of the fully relaxed methods.", "r²SCAN+rVV10": 0.235, "HSE06+D3(BJ)": 0.248, "rev-vdW-DF2": 0.314, "RPBE+D3(0)": 0.309}, {"member": "He", "r²SCAN+rVV10": 0.09, "HSE06+D3(BJ)": 0.103, "rev-vdW-DF2": 0.133, "RPBE+D3(0)": 0.146}, {"member": "CH₄", "r²SCAN+rVV10": 1.88, "HSE06+D3(BJ)": 1.98, "rev-vdW-DF2": 1.92, "RPBE+D3(0)": 1.97}, {"member": "NH₃", "r²SCAN+rVV10": 0.91, "HSE06+D3(BJ)": 1.05, "rev-vdW-DF2": 1.04, "RPBE+D3(0)": 1.17}, {"member": "H₂O", "note": "At the top the sheet's bonds are 0.14 Å shorter in all than when it is empty. By a fit across our cases, that alone raises RPBE+D3(0)'s value by about 0.1 eV, as the sheet isn't at its own lattice constant, so the spread here isn't that of the fully relaxed methods.", "r²SCAN+rVV10": 0.33, "HSE06+D3(BJ)": 0.48, "rev-vdW-DF2": 0.52, "RPBE+D3(0)": 0.72}, {"member": "HF", "note": "At the top the sheet's bonds are 0.11 Å shorter in all than when it is empty. By a fit across our cases, that alone raises RPBE+D3(0)'s value by about 0.1 eV, as the sheet isn't at its own lattice constant, so the spread here isn't that of the fully relaxed methods.", "r²SCAN+rVV10": 0.047, "HSE06+D3(BJ)": 0.192, "rev-vdW-DF2": 0.22, "RPBE+D3(0)": 0.395}, {"member": "Ne", "note": "At the top the sheet's bonds are 0.07 Å shorter in all than when it is empty. By a fit across our cases, that alone raises RPBE+D3(0)'s value by about 0.1 eV, as the sheet isn't at its own lattice constant, so the spread here isn't that of the fully relaxed methods.", "r²SCAN+rVV10": 0.15, "HSE06+D3(BJ)": 0.283, "rev-vdW-DF2": 0.308, "RPBE+D3(0)": 0.406}, {"member": "CO", "note": "At the top the sheet's bonds are 0.18 Å shorter in all than when it is empty. By a fit across our cases, that alone raises RPBE+D3(0)'s value by about 0.1 eV, as the sheet isn't at its own lattice constant, so the spread here isn't that of the fully relaxed methods.", "r²SCAN+rVV10": 0.57, "HSE06+D3(BJ)": 0.7, "rev-vdW-DF2": 0.75, "RPBE+D3(0)": 0.94}, {"member": "N₂", "note": "At the top the sheet's bonds are 0.17 Å shorter in all than when it is empty. By a fit across our cases, that alone raises RPBE+D3(0)'s value by about 0.1 eV, as the sheet isn't at its own lattice constant, so the spread here isn't that of the fully relaxed methods.", "r²SCAN+rVV10": 0.72, "HSE06+D3(BJ)": 0.85, "rev-vdW-DF2": 0.87, "RPBE+D3(0)": 1.05}, {"member": "NO", "note": "1 of the proposed minima didn't relax in DFT, and could be lower. At the top the sheet's bonds are 0.13 Å shorter in all than when it is empty. By a fit across our cases, that alone raises RPBE+D3(0)'s value by about 0.1 eV, as the sheet isn't at its own lattice constant, so the spread here isn't that of the fully relaxed methods.", "r²SCAN+rVV10": 0.42, "HSE06+D3(BJ)": 0.61, "rev-vdW-DF2": 0.59, "RPBE+D3(0)": 0.79}, {"member": "O₂", "note": "At the top the sheet's bonds are 0.13 Å shorter in all than when it is empty. By a fit across our cases, that alone raises RPBE+D3(0)'s value by about 0.1 eV, as the sheet isn't at its own lattice constant, so the spread here isn't that of the fully relaxed methods.", "r²SCAN+rVV10": 0.37, "HSE06+D3(BJ)": 0.57, "rev-vdW-DF2": 0.55, "RPBE+D3(0)": 0.78}, {"member": "H₂S", "r²SCAN+rVV10": 2.22, "HSE06+D3(BJ)": 2.29, "rev-vdW-DF2": 2.18, "RPBE+D3(0)": 2.36}, {"member": "HCl", "r²SCAN+rVV10": 1.59, "HSE06+D3(BJ)": 1.69, "rev-vdW-DF2": 1.61, "RPBE+D3(0)": 1.85}, {"member": "Ar", "r²SCAN+rVV10": 1.28, "HSE06+D3(BJ)": 1.39, "rev-vdW-DF2": 1.36, "RPBE+D3(0)": 1.63}, {"member": "CO₂", "note": "At the top the sheet's bonds are 0.11 Å shorter in all than when it is empty. By a fit across our cases, that alone raises RPBE+D3(0)'s value by about 0.1 eV, as the sheet isn't at its own lattice constant, so the spread here isn't that of the fully relaxed methods.", "r²SCAN+rVV10": 0.32, "HSE06+D3(BJ)": 0.48, "rev-vdW-DF2": 0.48, "RPBE+D3(0)": 0.65}, {"member": "Cl₂", "r²SCAN+rVV10": 1.57, "HSE06+D3(BJ)": 1.67, "rev-vdW-DF2": 1.6, "RPBE+D3(0)": 1.9}, {"member": "Kr", "r²SCAN+rVV10": 2.01, "HSE06+D3(BJ)": 2.09, "rev-vdW-DF2": 2.02, "RPBE+D3(0)": 2.3}, {"member": "Xe", "r²SCAN+rVV10": 3.2, "HSE06+D3(BJ)": 3.2, "rev-vdW-DF2": 3.06, "RPBE+D3(0)": 3.35}], "agreement": {"margin": 0.05, "all methods": {"on_each_member's_sign": {"agree": 17, "disagree": 0, "too_close_to_tell": 1}, "on_each_pair's_order": {"agree": 144, "disagree": 2, "too_close_to_tell": 7}}, "HSE06+D3(BJ) against r²SCAN+rVV10": {"on_each_member's_sign": {"agree": 17, "disagree": 0, "too_close_to_tell": 1}, "on_each_pair's_order": {"agree": 146, "disagree": 0, "too_close_to_tell": 7}, "mean_difference": 0.109, "mean_absolute_difference_as_percent_of_the_mean_size": 11.0, "mean_absolute_difference_in_changes_between_members_as_percent_of_their_mean_size": 6.5}, "rev-vdW-DF2 against r²SCAN+rVV10": {"on_each_member's_sign": {"agree": 17, "disagree": 0, "too_close_to_tell": 1}, "on_each_pair's_order": {"agree": 146, "disagree": 0, "too_close_to_tell": 7}, "mean_difference": 0.0896, "mean_absolute_difference_as_percent_of_the_mean_size": 11.0, "mean_absolute_difference_in_changes_between_members_as_percent_of_their_mean_size": 10.2}, "RPBE+D3(0) against r²SCAN+rVV10": {"on_each_member's_sign": {"agree": 17, "disagree": 0, "too_close_to_tell": 1}, "on_each_pair's_order": {"agree": 144, "disagree": 2, "too_close_to_tell": 7}, "mean_difference": 0.267, "mean_absolute_difference_as_percent_of_the_mean_size": 26.8, "mean_absolute_difference_in_changes_between_members_as_percent_of_their_mean_size": 13.0}}}, {"quantity": "the lowest unbonded minimum that was found at the opening before any hump of the way through, from above, over the free gas and the empty sheet (negative where it binds), in eV", "methods_and_checks": ["Plane-wave PAW DFT in VASP 6.6.1, on a neutral, free-standing sheet. r²SCAN+rVV10 (in TaS₂ and NbS₂, rev-vdW-DF2) relaxed the minima and paths, which the learned potential PET-MAD-S 1.6 proposed, and the other functionals are single points at its structures. Energies are static, with no zero-point terms. This kind missed four of its five marks against measurements, in r²SCAN+rVV10, one of them only for want of two rates. The barriers out of bilayer silica's cage for Ar, Kr and Xe are 1% under, 11% over and 22% over those that we infer from release temperatures on Ru (Zhong et al., Adv. Funct. Mater. 29, 1806583), so their rise from Ar to Xe is 57% too steep. Ten wells on graphene are 19% deeper in all than values scaled from graphite's, and neon's twice as deep. Three wells' heights are within 4%. Of twelve measured limits on rates through perfect sheets, ten are met, and for two we have no rate. We found no measured barrier for a known vacancy, boundary or hole, so those are unchecked. The search can miss a lower path or minimum. Eight random cases were searched again, harder and from another seed: seven gave the same within 2 meV, and one a top 16% higher. In cells 1.8 times as large, three cases on graphene and h-BN had tops and wells within 7%. The other functionals are at the main one's lattice constant, so part of their spread is strain. In graphene and h-BN, RPBE gains about 0.8 eV for each Å by which the sheet's bonds lengthen in all, which can be most of a low barrier, and rev-vdW-DF2 a third of that. On the chalcogenides that turns the relaxations' noise into up to 0.01 eV, or all of helium's well. "], "members": [{"member": "H₂", "r²SCAN+rVV10": -0.072, "HSE06+D3(BJ)": -0.078, "rev-vdW-DF2": -0.076, "RPBE+D3(0)": -0.085}, {"member": "He", "r²SCAN+rVV10": -0.021, "HSE06+D3(BJ)": -0.025, "rev-vdW-DF2": -0.026, "RPBE+D3(0)": -0.033}, {"member": "CH₄", "r²SCAN+rVV10": -0.163, "HSE06+D3(BJ)": -0.146, "rev-vdW-DF2": -0.145, "RPBE+D3(0)": -0.141}, {"member": "NH₃", "r²SCAN+rVV10": -0.31, "HSE06+D3(BJ)": -0.25, "rev-vdW-DF2": -0.27, "RPBE+D3(0)": -0.28}, {"member": "H₂O", "r²SCAN+rVV10": -0.46, "HSE06+D3(BJ)": -0.37, "rev-vdW-DF2": -0.38, "RPBE+D3(0)": -0.39}, {"member": "HF", "r²SCAN+rVV10": -0.47, "HSE06+D3(BJ)": -0.39, "rev-vdW-DF2": -0.41, "RPBE+D3(0)": -0.39}, {"member": "Ne", "r²SCAN+rVV10": -0.085, "HSE06+D3(BJ)": -0.031, "rev-vdW-DF2": -0.041, "RPBE+D3(0)": -0.032}, {"member": "CO", "r²SCAN+rVV10": -0.17, "HSE06+D3(BJ)": -0.156, "rev-vdW-DF2": -0.156, "RPBE+D3(0)": -0.15}, {"member": "N₂", "r²SCAN+rVV10": -0.149, "HSE06+D3(BJ)": -0.136, "rev-vdW-DF2": -0.14, "RPBE+D3(0)": -0.132}, {"member": "NO", "r²SCAN+rVV10": -0.195, "HSE06+D3(BJ)": -0.144, "rev-vdW-DF2": -0.174, "RPBE+D3(0)": -0.148}, {"member": "O₂", "r²SCAN+rVV10": -0.148, "HSE06+D3(BJ)": -0.089, "rev-vdW-DF2": -0.116, "RPBE+D3(0)": -0.088}, {"member": "H₂S", "r²SCAN+rVV10": -0.34, "HSE06+D3(BJ)": -0.31, "rev-vdW-DF2": -0.3, "RPBE+D3(0)": -0.3}, {"member": "HCl", "r²SCAN+rVV10": -0.39, "HSE06+D3(BJ)": -0.36, "rev-vdW-DF2": -0.35, "RPBE+D3(0)": -0.34}, {"member": "Ar", "r²SCAN+rVV10": -0.132, "HSE06+D3(BJ)": -0.109, "rev-vdW-DF2": -0.111, "RPBE+D3(0)": -0.09}, {"member": "CO₂", "r²SCAN+rVV10": -0.253, "HSE06+D3(BJ)": -0.203, "rev-vdW-DF2": -0.21, "RPBE+D3(0)": -0.19}, {"member": "Cl₂", "r²SCAN+rVV10": -0.299, "HSE06+D3(BJ)": -0.249, "rev-vdW-DF2": -0.265, "RPBE+D3(0)": -0.203}, {"member": "Kr", "r²SCAN+rVV10": -0.155, "HSE06+D3(BJ)": -0.149, "rev-vdW-DF2": -0.139, "RPBE+D3(0)": -0.116}, {"member": "Xe", "r²SCAN+rVV10": -0.187, "HSE06+D3(BJ)": -0.203, "rev-vdW-DF2": -0.171, "RPBE+D3(0)": -0.147}], "agreement": {"margin": 0.02, "all methods": {"on_each_member's_sign": {"agree": 18, "disagree": 0}, "on_each_pair's_order": {"agree": 124, "disagree": 0, "too_close_to_tell": 29}}, "HSE06+D3(BJ) against r²SCAN+rVV10": {"on_each_member's_sign": {"agree": 18, "disagree": 0}, "on_each_pair's_order": {"agree": 129, "disagree": 0, "too_close_to_tell": 24}, "mean_difference": 0.0334, "mean_absolute_difference_as_percent_of_the_mean_size": 16.3, "mean_absolute_difference_in_changes_between_members_as_percent_of_their_mean_size": 23.6}, "rev-vdW-DF2 against r²SCAN+rVV10": {"on_each_member's_sign": {"agree": 18, "disagree": 0}, "on_each_pair's_order": {"agree": 135, "disagree": 0, "too_close_to_tell": 18}, "mean_difference": 0.0288, "mean_absolute_difference_as_percent_of_the_mean_size": 13.4, "mean_absolute_difference_in_changes_between_members_as_percent_of_their_mean_size": 16.3}, "RPBE+D3(0) against r²SCAN+rVV10": {"on_each_member's_sign": {"agree": 18, "disagree": 0}, "on_each_pair's_order": {"agree": 127, "disagree": 0, "too_close_to_tell": 26}, "mean_difference": 0.0413, "mean_absolute_difference_as_percent_of_the_mean_size": 19.9, "mean_absolute_difference_in_changes_between_members_as_percent_of_their_mean_size": 21.8}}}]}